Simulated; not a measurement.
{"formula": "Sc4CSe", "space_group": "C2/c", "property": "plasma frequency and Fermi velocity", "method": {"name": "r²SCAN", "program": "The DFT code and BoltzTraP2 26.3.1", "known_error": "In our tests on 28 metals, its plasma frequencies missed the measured ones by 13% in the median and were mostly too high, most of all in the magnets Fe and FeSn, at 1.7 and 2.6 times the measured."}, "notes": ["BoltzTraP2 interpolated the bands from 250 irreducible k-points. The sums over the Fermi surface are at 300 K, without spin–orbit coupling. The plasma frequency is Drude's, unscreened. All electrons are taken to have one mean free path λ, which isn't calculated. Correlations that make electrons heavier are left out.", "These are the figures of the magnetic order that is given, and can change much with that order."], "caution": "The crystal's structure or ground state is in some doubt; see the notes after the results.", "structure": {"cell": {"a": 7.245, "b": 13.508, "c": 5.985, "beta": 124.41}, "sites": [["Sc", "8f", 0.1936, 0.1904, 0.2273], ["Sc", "8f", 0.212, 0.0576, 0.7089], ["C", "4e", 0, 0.0619, 0.25], ["Se", "4e", 0, 0.5788, 0.25]], "relaxed_in": "r²SCAN", "starting_structure": "a calculated one from the Alexandria database"}, "values": {"plasma_frequency_eV": 1.84, "rms_fermi_velocity_1e5_m_per_s": 1.88, "resistivity_times_mean_free_path_1e-16_ohm_m2": 29.6, "lowest_plasma_frequency_eV": 1.27, "highest_plasma_frequency_eV": 2.19, "resistivity_times_mean_free_path_along_best_axis_1e-16_ohm_m2": 21.8, "resistivity_times_mean_free_path_along_worst_axis_1e-16_ohm_m2": 52.8, "spin_polarisation_of_current_percent": -4}, "ground_state": {"method": "r²SCAN", "program": "dft", "energy_above_hull_meV_per_atom": 64, "magnetic_order": "ferromagnetic", "kind_of_order_is_decided_in_this_method": false}, "notes_on_the_results": {"notes": ["The plasma frequency is 2.19 eV at 3° from a, 1.94 at 3° from the normal to the ab plane and 1.27 along b, with a root mean square of 1.84.", "The resistivity times λ is 21.8 × 10⁻¹⁶ Ω m² at 2° from a, 27.3 at 2° from the normal to the ab plane and 52.8 along b, with a harmonic mean of 29.6.", "The mean plasma frequency is 1.28 eV for the majority spin and 1.33 eV for the minority spin, which add in squares. In these sums the two spins have 0.40 and 0.34 states per eV and atom, with root-mean-square velocities of 1.76 and 2.00 × 10⁵ m/s. With one relaxation time, the current's spin polarisation is 4%, in favour of the minority spin.", "The remaining notes are on the crystal's structure and ground state.", "The magnetic order is undecided, since a rougher run with opposed spins, which are slight within the atomic spheres, ended near or below parallel spins and wasn't followed up. DFT often gives a metal weak moments that the real one lacks, so this one's may not be real."]}, "run_times": {"this_property": ["r²SCAN single point with band energies, 3 runs (12 atoms, 384 k-points, spin-polarised): from 70 s (bands at 103 k-points) to 78 s (bands at 250 k-points) on 16 vCPUs (AMD EPYC), summing to 3.6 min.", "BoltzTraP2, band interpolation and Boltzmann transport, 2 runs (12 atoms, 11 bands): 4 s (103 irreducible k-points) and 4 s (250 irreducible k-points) on 4 vCPUs (AMD EPYC).", "Together these used 59 vCPU-minutes."]}}